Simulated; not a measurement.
{"formula": "BiSbTe3", "space_group": "P2/m", "property": "a dopant's or impurity's charge states, levels and formation energy", "of": {"defect": "interstitial Ru"}, "series": ["Guests between the atoms in BiSbTe3 (P2/m)", "Ru between the atoms in different crystals"], "results": {"r²SCAN+rVV10": {"method": {"name": "r²SCAN+rVV10 supercell at one k-point, searched from several starting structures in PBEsol, corrected for its size, and set against HSE06's band edges, with the energies of the states that are stable or nearly so from a larger supercell of 100 atoms at four k-points", "program": "VASP 6.6.1 for the supercells and the alignment of the band edges, and our DFT code for the host's permittivities, gap in HSE06 and competing phases, with our own scripts for the search, the relaxations and the size correction", "known_error": "As it's run here, against 10 measured levels of interstitials (all in Si or Ge), this method was 0.08 eV off on average, or 7% of the gap (18% at worst), where guessing mid-gap is 27% off. Any that it didn't find in the gap (2) count as at its edge. That passed our mark. As it's run here, against 33 measured levels of 4d and 5d metals on a site (21 in Si or Ge), this method was 0.18 eV off on average, or 14% of the gap (35% at worst), and mostly too high, where guessing mid-gap is 26% off. Any that it didn't find in the gap (5) count as at its edge. That passed our mark. For impurities of all sorts it missed our pass mark in Ge, since it lacked over a fifth of the levels and it often mistook the change from one guest to another: 29 levels were 24% of the gap off on average, and mostly too high. The tests of the method as it's run here weren't blind: the calculation, and our rules for which values count, were refined after results on those cases had been seen, though nothing was fitted to them. Formation energies were checked only for 8 interstitial 3d metals in Si, and were 0.43 eV (16%) from measured ones on average, and mostly too low.", "formation_energies": "They are VASP's, all lowered by 0.02 eV, which is our DFT code's difference from it on single points at a charge of +2, each with its own elements. That is because VASP's PAW files here are lighter."}, "values": {"host_band_gap_in_HSE06_eV": 0.6, "stable_charges": [2, 1, 0, -2], "transition_levels": [{"charges": "+2/+1", "above_valence_band_eV": 0.32, "below_conduction_band_eV": 0.29}, {"charges": "+1/0", "above_valence_band_eV": 0.41, "below_conduction_band_eV": 0.19}, {"charges": "0/-2", "above_valence_band_eV": 0.43, "below_conduction_band_eV": 0.17}], "formation_energy_with_fermi_level_at_valence_band_top_eV": {"+3": 2.2, "+2": 1.88, "+1": 2.19, "0": 2.61, "-1": 3.17, "-2": 3.47}, "formation_energy_with_fermi_level_in_mid_gap_eV": 2.48, "growth_for_these_energies": {"favours_the_defect": "most", "chemical_potentials_from_elements_at_0_K_eV": {"Ru": -0.92}, "in_equilibrium_with": ["solid Sb₂Te₃ from the Materials Project", "solid RuSbTe from our own calculations", "solid RuTe₂ from the Materials Project"]}, "unpaired_electrons": {"+2": 0, "+1": 1, "0": null, "-2": 0}, "capture_of_a_carrier": {"check_of_the_relaxation_energy": {"method": "r²SCAN+rVV10 in VASP, on its own structures, corrected for each cell's size", "in_the_first_supercell_at_one_k_point_eV": 0.1, "in_100_atoms_with_four_k_points_eV": 0.11}, "charge_before": -1, "captures": "electron", "zero_phonon_line_eV": 0.3, "relaxation_energy_eV": 0.1, "mean_phonon_energy_meV": null, "huang_rhys_factor": null, "classical_barrier_to_nonradiative_capture_eV": null, "emission_peak_if_radiative_eV": 0.2, "emission_width_at_300_K_eV": 0.17}}, "bader_charges": {"method": "Bader's partition of r²SCAN+rVV10's density in our DFT code, on VASP's structures and spins, in units of e. They are usually much smaller than formal charges.", "by_the_cell's_charge": {"+2": {"guest": 0.05, "nearest_neighbours": [{"element": "Sb", "count": 1, "mean_charge": 0.58, "in_the_perfect_crystal": 0.6}, {"element": "Te", "count": 6, "mean_charge": -0.3, "in_the_perfect_crystal": -0.38}]}, "+1": {"guest": 0.01, "nearest_neighbours": [{"element": "Sb", "count": 1, "mean_charge": 0.55, "in_the_perfect_crystal": 0.6}, {"element": "Te", "count": 6, "mean_charge": -0.32, "in_the_perfect_crystal": -0.38}]}, "0": {"guest": -0.01, "nearest_neighbours": [{"element": "Sb", "count": 1, "mean_charge": 0.52, "in_the_perfect_crystal": 0.6}, {"element": "Te", "count": 6, "mean_charge": -0.34, "in_the_perfect_crystal": -0.38}]}, "−2": {"guest": -0.37, "nearest_neighbours": [{"element": "Bi", "count": 1, "mean_charge": 0.65, "in_the_perfect_crystal": 0.77}, {"element": "Sb", "count": 2, "mean_charge": 0.48, "in_the_perfect_crystal": 0.6}, {"element": "Te", "count": 3, "mean_charge": -0.38, "in_the_perfect_crystal": -0.45}]}}}, "second_code": {"method": "Our DFT code repeated the stable states in r²SCAN+rVV10 as single points on VASP's structures and spins, with its own PAW files and its own energies of the elements. It then searched each for a lower electronic state, with the spin free and the atoms held. The structures, the band edges, any change in a larger supercell and any hydrogen-like estimate are taken from the first calculation, so those aren't checked.", "levels_above_valence_band": {"(+2/+1)": {"VASP_eV": 0.32, "dft_eV": 0.31, "difference_as_percent_of_the_gap": -0.2}, "(+1/0)": {"VASP_eV": 0.41, "dft_eV": 0.4, "difference_as_percent_of_the_gap": -2.0}, "(0/−2)": {"VASP_eV": 0.43, "dft_eV": 0.45, "difference_as_percent_of_the_gap": 2.5}}, "formation_energy_from_the_elements_in_mid_gap": {"VASP_eV": 1.59, "dft_eV": 1.56, "difference_as_percent": -1.5}, "search_by_charge": {"+2": "It found no state more than 0.05 eV lower.", "+1": "It found no state more than 0.05 eV lower.", "0": "It found no state more than 0.05 eV lower.", "−2": "It found no state more than 0.05 eV lower."}}, "g0w0": {"method": "Our DFT code ran G₀W₀ from r²SCAN, without spin–orbit coupling, on the host's own cell, with a k-mesh of 4×2×2, and on the defect's closed shells, with the supercell's 50 sites and one k-point. A closed shell's quasiparticle gives the level with the atoms held, and our own code corrects that for the cell's size, taking its charge as a point. VASP's energy of the relaxation that follows is added where an electron leaves, and subtracted where one arrives. A level that takes several electrons at once is the mean of its steps. These levels weren't converged in the cell's size or checked against measurements, and a d or f level can depend strongly on the functional from which G₀W₀ starts.", "host's_gap_eV": 0.57, "levels": {"(+2/+1)": {"r²SCAN+rVV10's_level_as_percent_of_HSE06's_gap": 52, "G₀W₀'s_level_above_its_valence_band_eV": 0.32, "as_percent_of_its_gap": 56, "steps": [{"from_charge": 2, "to_charge": 1, "G₀W₀'s_level_with_the_atoms_held_eV": 0.55, "r²SCAN+rVV10's_relaxation_energy_eV": 0.09}]}}}}, "HSE06": {"method": {"name": "HSE06 supercell at one k-point, with the atoms relaxed from where r²SCAN+rVV10 left them after a search in PBEsol, and corrected for its size, with r²SCAN+rVV10's changes of energy in a larger supercell of 100 atoms at four k-points", "program": "Our DFT code, after the semilocal runs in VASP 6.6.1, with our own scripts for the search, the relaxations and the size correction", "known_error": "As it's run here, against 9 measured levels of interstitials (all in Si or Ge), this method was 0.13 eV off on average, or 12% of the gap (28% at worst), where guessing mid-gap is 26% off. Any that it didn't find in the gap (2) count as at its edge. That missed our pass mark, since it lacked over a fifth of the levels. It gave no value for 1 more. As it's run here, against 33 measured levels of 4d and 5d metals on a site (21 in Si or Ge), this method was 0.12 eV off on average, or 10% of the gap (32% at worst), and mostly too high, where guessing mid-gap is 26% off. Any that it didn't find in the gap (6) count as at its edge. That passed our mark. For impurities of all sorts it missed our pass mark in Ge, since it lacked over a fifth of the levels and it often mistook the change from one guest to another: 30 levels were 24% of the gap off on average, and mostly too high. The tests of the method as it's run here weren't blind: the calculation, and our rules for which values count, were refined after results on those cases had been seen, though nothing was fitted to them."}, "values": {"host_band_gap_eV": 0.63, "stable_charges": [2, 1, 0, -2], "transition_levels": [{"charges": "+2/+1", "above_valence_band_eV": 0.4, "below_conduction_band_eV": 0.24}, {"charges": "+1/0", "above_valence_band_eV": 0.46, "doubt": "One of its states may have a widely spread carrier, so it is less sure"}, {"charges": "0/-2", "above_valence_band_eV": 0.5, "doubt": "One of its states may have a widely spread carrier, so it is less sure"}]}}, "DD-RSH-CAM": {"method": {"name": "DD-RSH-CAM supercell at one k-point, with the atoms relaxed from where r²SCAN+rVV10 left them after a search in PBEsol, and corrected for its size, with r²SCAN+rVV10's changes of energy in a larger supercell of 100 atoms at four k-points", "program": "Our DFT code, after the semilocal runs in VASP 6.6.1, with our own scripts for the search, the relaxations and the size correction", "known_error": "As it's run here, against 9 measured levels of interstitials (all in Si or Ge), this method was 0.23 eV off on average, or 20% of the gap (54% at worst), and mostly too high, where guessing mid-gap is 26% off. Any that it didn't find in the gap (2) count as at its edge. That missed our pass mark, since it lacked over a fifth of the levels. It gave no value for 1 more. As it's run here, against 31 measured levels of 4d and 5d metals on a site (21 in Si or Ge), this method was 0.17 eV off on average, or 13% of the gap (32% at worst), and mostly too high, where guessing mid-gap is 25% off. Any that it didn't find in the gap (6) count as at its edge. That passed our mark. It gave no value for 2 more. For impurities of all sorts it missed our pass mark in Ge, since it lacked over a fifth of the levels and it often mistook the change from one guest to another: 30 levels were 23% of the gap off on average, and mostly too high. The tests of the method as it's run here weren't blind: the calculation, and our rules for which values count, were refined after results on those cases had been seen, though nothing was fitted to them."}, "values": {"host_band_gap_eV": 0.47, "stable_charges": [2, 1, 0], "transition_levels": [{"charges": "+2/+1", "below_conduction_band_eV": 0.26}, {"charges": "+1/0", "above_valence_band_eV": 0.22, "below_conduction_band_eV": 0.25, "doubt": "One of its states may have a widely spread carrier, so it is less sure"}]}}}, "formation_energy_from_the_elements_in_mid_gap": {"about": "The guest comes from its element at 0 K, and any atom that it replaces returns to its own, so no compound limits their chemical potentials. The Fermi level is in the middle of HSE06's gap, and each method has its own lowest charge there. The elements have r²SCAN's structures and magnetic orders in each method, but for weak moments and moves worth under 0.05 eV, and any change that r²SCAN found in a larger supercell is added in each. Unless it's noted otherwise, the r²SCAN and rev-vdW-DF2 values are VASP's, shifted by our DFT code's difference from it on single points in r²SCAN. The HSE06 value comes from the same code and supercells as its levels, with no dispersion forces. The rev-vdW-DF2 value comes from single points in VASP on r²SCAN's structures and spins, at each charge within 0.5 eV of the lowest in r²SCAN. HSE06's and rev-vdW-DF2's formation energies haven't been checked against measurements. The charge in mid-gap is +2 in r²SCAN+rVV10, +2 in HSE06, +1 in rev-vdW-DF2. HSE06's value rests on elemental Ru, and a hybrid is poorly suited to a metal with partly filled d bands.", "r²SCAN+rVV10": {"program": "VASP, shifted towards our DFT code", "charge": 2, "energy_eV": 1.56}, "HSE06": {"program": "our DFT code", "charge": 2, "energy_eV": 1.03, "by_charge_with_fermi_level_at_valence_band_top_eV": {"+2": 0.4, "+1": 0.79, "0": 1.25, "−2": 2.24}}, "rev-vdW-DF2": {"program": "VASP, shifted towards our DFT code", "charge": 1, "energy_eV": 1.59}, "agreement": {"on_the_sign": "they agree", "spread_eV": 0.56, "spread_as_percent_of_the_mean_size": 40}}, "explaining_quantities": {"about": "These are for the first supercell, and the charges that came out stable, except those whose energy is only an estimate. Each functional relaxes from the last one's structure, and stops once it's predicted to gain under 8 meV more (16 in r²SCAN, after its first step), so distances may be a few hundredths of an Å off its own minimum, or still the last one's. One k-point can split bonds that should be equal, by as much as 6% for a soft centre in a narrow gap, and so a splitting of that size doesn't show a real distortion. A guest's move off its site may be false too. Orbitals are Kohn–Sham ones at the supercell's one k-point, which misses the band edges, and count from that functional's own valence-band top with no correction for the cell's charge, so they aren't transition levels. The nearest atoms needn't all be bonded.", "host_band_edges_on_r²SCAN+rVV10's_structure_with_the_mean_potentials_aligned": {"r²SCAN+rVV10": {"valence_band_top_eV": 0.0, "conduction_band_bottom_eV": 0.44}, "HSE06": {"valence_band_top_eV": -0.16, "conduction_band_bottom_eV": 0.44}}, "host_static_permittivity_in_r²SCAN_principal_values": [27.1, 157.0, 159.9], "r²SCAN+rVV10": {"moments_and_shares": "within VASP's atomic spheres", "by_charge": {"+2": {"nearest_atoms_Å": {"Te": [2.74, 2.76, 2.76, 2.78, 2.79, 2.81], "Sb": [2.78]}, "largest_move_of_a_host_atom_Å": 0.25, "the_cell's_moment_μB": 0, "highest_filled_orbital": {"percent_on_the_guest": 9}, "lowest_empty_orbital": {"eV": 0.41, "percent_on_the_guest": 31}}, "+1": {"nearest_atoms_Å": {"Te": [2.74, 2.75, 2.78, 2.81, 2.82, 2.82], "Sb": [2.75]}, "largest_move_of_a_host_atom_Å": 0.26, "the_cell's_moment_μB": 1, "moment_on_the_guest_μB": 0.46, "highest_filled_orbital": {"eV": 0.2, "percent_on_the_guest": 32}, "lowest_empty_orbital": {"eV": 0.42, "percent_on_the_guest": 31}}, "0": {"is_settled": false, "nearest_atoms_Å": {"Sb": [2.7], "Te": [2.76, 2.77, 2.78, 2.82, 2.89, 2.89]}, "largest_move_of_a_host_atom_Å": 0.27, "the_cell's_moment_μB": 2, "moment_on_the_guest_μB": 1.02, "highest_filled_orbital": {"eV": 0.22, "percent_on_the_guest": 36}, "lowest_empty_orbital": {"eV": 0.59, "percent_on_the_guest": 28}}, "-2": {"nearest_atoms_Å": {"Sb": [2.47, 2.68], "Te": [2.63, 2.74, 2.75], "Bi": [2.77]}, "largest_move_of_a_host_atom_Å": 0.43, "the_cell's_moment_μB": 0, "highest_filled_orbital": {"eV": 0.07, "percent_on_the_guest": 28}, "lowest_empty_orbital": {"eV": 0.7, "percent_on_the_guest": 6}}}}, "HSE06": {"moments_and_shares": "Hirshfeld's and Voronoi's, in our DFT code", "by_charge": {"+2": {"nearest_atoms_Å": {"Te": [2.7, 2.73, 2.74, 2.75, 2.77, 2.78], "Sb": [2.79]}, "largest_move_of_a_host_atom_Å": 0.28, "the_cell's_moment_μB": 0, "highest_filled_orbital": {"eV": -0.16, "percent_on_the_guest": 3}, "lowest_empty_orbital": {"eV": 0.8, "percent_on_the_guest": 17}}, "+1": {"nearest_atoms_Å": {"Sb": [2.72], "Te": [2.72, 2.75, 2.77, 2.8, 2.8, 2.83]}, "largest_move_of_a_host_atom_Å": 0.31, "the_cell's_moment_μB": 1, "moment_on_the_guest_μB": 0.51, "highest_filled_orbital": {"percent_on_the_guest": 19}, "lowest_empty_orbital": {"eV": 0.79}}, "0": {"nearest_atoms_Å": {"Sb": [2.62], "Te": [2.76, 2.77, 2.78, 2.85, 2.92, 2.93]}, "largest_move_of_a_host_atom_Å": 0.34, "the_cell's_moment_μB": 2, "moment_on_the_guest_μB": 1.18, "highest_filled_orbital": {"eV": 0.16, "percent_on_the_guest": 22}, "lowest_empty_orbital": {"eV": 0.94, "percent_on_the_guest": 2}}, "-2": {"nearest_atoms_Å": {"Sb": [2.46, 2.64], "Te": [2.62, 2.73, 2.74], "Bi": [2.74]}, "largest_move_of_a_host_atom_Å": 0.42, "the_cell's_moment_μB": 0, "highest_filled_orbital": {"eV": 0.09}, "lowest_empty_orbital": {"eV": 0.98, "percent_on_the_guest": 3}}}}, "DD-RSH-CAM": {"moments_and_shares": "Hirshfeld's and Voronoi's, in our DFT code", "by_charge": {"+2": {"nearest_atoms_Å": {"Te": [2.71, 2.73, 2.74, 2.76, 2.77, 2.78], "Sb": [2.81]}, "largest_move_of_a_host_atom_Å": 0.25, "the_cell's_moment_μB": 0, "highest_filled_orbital": {"eV": -0.2, "percent_on_the_guest": 2}, "lowest_empty_orbital": {"eV": 0.62}}, "+1": {"nearest_atoms_Å": {"Te": [2.72, 2.75, 2.79, 2.8, 2.81, 2.83], "Sb": [2.74]}, "largest_move_of_a_host_atom_Å": 0.28, "the_cell's_moment_μB": 1, "moment_on_the_guest_μB": 0.63, "highest_filled_orbital": {"eV": 0.06}, "lowest_empty_orbital": {"eV": 0.6}}, "0": {"nearest_atoms_Å": {"Sb": [2.62], "Te": [2.77, 2.79, 2.81, 2.88, 2.96, 2.97]}, "largest_move_of_a_host_atom_Å": 0.33, "the_cell's_moment_μB": 2, "moment_on_the_guest_μB": 1.45, "highest_filled_orbital": {"eV": -0.07, "percent_on_the_guest": 15}, "lowest_empty_orbital": {"eV": 0.76, "percent_on_the_guest": 2}}}}}, "structure": {"host": {"relaxed_in": "r²SCAN+rVV10", "relaxed_by": "our DFT code", "cell": {"a": 7.526, "b": 4.339, "c": 10.692, "beta": 103.61}, "sites": [["Bi", "2m", 0.3967, 0, 0.1951], ["Sb", "2n", 0.1013, 0.5, 0.8084], ["Te", "1a", 0, 0, 0], ["Te", "1e", 0.5, 0.5, 0], ["Te", "2m", 0.2064, 0, 0.646], ["Te", "2n", 0.2771, 0.5, 0.3604]], "starting_structure": "an ordered model of a disordered alloy, made by putting other elements into a structure from the Materials Project or the Crystallography Open Database and relaxing it with the learned potential PET-OMat"}, "defect_in_r²SCAN+rVV10": {"supercell_vectors_Å": [[-7.526, 8.678, 0.004], [5.016, 4.339, 10.388], [2.51, 8.678, -10.393]], "the_16_nearest_atoms_from_the_guest_by_charge_Å": {"+2": [["Te", 1.01, -1.94, 1.65], ["Te", 2.5, 0.01, -1.17], ["Te", -1.2, 2.17, -1.21], ["Sb", 0.0, 0.06, -2.78], ["Te", -1.21, -2.21, -1.19], ["Te", 0.98, 2.0, 1.67], ["Te", -2.33, 0.0, 1.57], ["Sb", -0.06, 0.03, 3.59], ["Te", 2.45, 4.37, -1.23], ["Te", 2.47, -4.36, -1.24], ["Sb", 0.05, -4.3, -2.91], ["Te", -5.13, 0.02, -1.24], ["Bi", -3.81, 2.09, -2.99], ["Bi", 3.71, 2.26, -3.03], ["Bi", 3.73, -2.22, -3.04], ["Bi", -3.84, -2.12, -2.99]], "+1": [["Te", 2.5, 0.02, -1.13], ["Sb", -0.02, 0.11, -2.75], ["Te", -1.22, -2.2, -1.13], ["Te", 1.04, -1.96, 1.68], ["Te", -1.25, 2.21, -1.21], ["Te", -2.34, -0.01, 1.57], ["Te", 1.01, 2.03, 1.68], ["Sb", -0.05, 0.02, 3.59], ["Te", 2.45, -4.34, -1.23], ["Sb", 0.03, -4.25, -2.88], ["Te", 2.44, 4.38, -1.19], ["Te", -5.11, 0.05, -1.21], ["Bi", 3.69, 2.26, -2.99], ["Bi", 3.71, -2.19, -3.03], ["Bi", -3.83, -2.1, -2.96], ["Bi", -3.84, 2.15, -3.0]], "0, not settled": [["Sb", -0.04, 0.09, -2.7], ["Te", 2.54, 0.05, -1.09], ["Te", -1.26, -2.2, -1.12], ["Te", 1.03, -1.95, 1.7], ["Te", -1.26, 2.23, -1.18], ["Te", 1.03, 2.08, 1.73], ["Te", -2.39, 0.03, 1.62], ["Sb", -0.07, 0.04, 3.58], ["Te", 2.41, -4.29, -1.2], ["Sb", -0.01, -4.26, -2.88], ["Te", 2.43, 4.39, -1.17], ["Bi", 3.69, -2.14, -2.98], ["Bi", 3.68, 2.26, -2.96], ["Bi", -3.85, -2.1, -2.91], ["Te", -5.14, 0.06, -1.19], ["Sb", 0.0, 4.46, -2.92]], "-2": [["Sb", -1.27, 2.03, -0.59], ["Te", 0.22, -0.4, -2.59], ["Sb", -1.1, -2.42, -0.32], ["Te", -2.25, -0.48, 1.48], ["Te", 1.49, 1.72, 1.55], ["Bi", 2.73, -0.28, -0.36], ["Te", 1.39, -2.43, 1.43], ["Te", 0.11, -0.4, 4.37], ["Te", 0.26, 3.95, -2.4], ["Bi", 2.66, 3.88, -0.25], ["Te", -3.72, 1.78, -2.44], ["Bi", -4.81, -0.37, -0.28], ["Te", -2.3, 4.02, 1.47], ["Sb", 1.45, 1.79, -4.37], ["Te", 3.98, 1.81, -2.41], ["Te", -3.59, -2.56, -2.33]]}}}, "notes": {"on all the methods": ["Charges from +4 to −2 were calculated, in a supercell of 50 atoms whose images lie 11.5 Å apart. There, at one mean-value k-point, away from Γ, VASP relaxed 235 defect structures with PBEsol, and then, with r²SCAN+rVV10, the best at each charge that the defect held. A relaxation stops, often at its first step in the second functional, once it is predicted to gain under 4 meV more in the first or 8 meV in the second (16 after its first step), and that gain is counted. One that runs out of steps may have up to 50 meV left. The size correction (after Kumagai and Oba) uses a static permittivity of 27 to 160 by axis. Across a direct gap of only 0.47 eV that permittivity may be too large, and so the correction too small. It may also be unconverged. Of the structures in PBEsol, 168 began from random places, at charges of +4, +3, +2, +1, 0, −1 and −2, and six of these came to no usable end. An earlier best structure at each such charge was also relaxed further in PBEsol, towards a tolerance of 0.2 meV. Where PBEsol left other forms near the best there, the lowest few were relaxed in r²SCAN+rVV10 too. Last, six in PBEsol began from the best structure of a nearby charge. That stage found no clearly lower state that is counted. Since the first supercell's size can decide between close structures, eight more of them, at charges of +1, 0, −1 and −2, were relaxed in r²SCAN+rVV10 in a larger one too. No clearly lower state came of that.", "Only its likeliest places and some random ones were calculated, so a lower one may have been missed.", "A guest that takes a host atom's site, and leaves that atom between the others, can count as this defect too, but the search often misses such forms. The values aren't compared with those of the two as separate defects, which may cost less.", "Only the nearest neighbours are listed, so longer bonds may be left out.", "Every value leaves out spin–orbit coupling, which in r²SCAN+rVV10 narrows the host's gap by 0.35 eV (78%).", "The host was relaxed with its symmetry kept. On a coarser k-mesh that both codes took, VASP's gap with the supercell's PAW files differs from our DFT code's in HSE06 by −0.069 eV (−11.4%), and in DD-RSH-CAM by −0.055 eV (−11.9%). The conduction-band bottom is set by our DFT code's gap, so depths below it from VASP's cells would change by as much against VASP's own.", "DD-RSH-CAM's share of exact exchange comes from the electronic permittivity in r²SCAN, and wasn't made self-consistent. Fitted to the screening in the random-phase approximation on r²SCAN's bands, its inverse range is 1.17 Å⁻¹.", "Spin–orbit coupling closes the host's gap in r²SCAN, or nearly does, and may invert its bands, so that gap's change may understate how far the edges move.", "The search can still miss a lower structure. In 91 settled defects of a random sample, twelve further random starting structures at each charge that they held lowered the least energy at some Fermi level by over 0.1 eV in 11, in r²SCAN's first supercell. The median of those falls was 0.4 eV (17% of the gap), and the largest 1.9 eV. Counting unstable charges too, 27 of 424 states fell by over 0.1 eV. This record's search had one more round than was tested there, and how often that still misses a structure wasn't measured.", "To scale any error here, 0.1 eV is 17% of this crystal's gap in HSE06. The tests and other runs of ours that the methods' notes cite mostly used earlier builds of the programs."], "on r²SCAN+rVV10": ["Aligned by the mean electrostatic potential, HSE06's valence-band top lies 0.16 eV below r²SCAN+rVV10's, and its conduction-band bottom 0.01 eV above r²SCAN+rVV10's, whose gap is 0.44 eV with the supercell's settings. Unless it is said below, a deep level stays put while those edges move, so its depth changes by that edge's shift.", "With r²SCAN+rVV10, VASP also relaxed the states that are stable or nearly so in a larger supercell, of 100 atoms whose images lie 15.1 Å apart, and corrected them likewise. That changed their energies by +0.39 eV at +3, +0.22 eV at +2, +0.08 eV at +1, +0.02 eV at 0, +0.20 eV at −1 and +0.17 eV at −2. In that cell they and the perfect crystal were last relaxed with four k-points in place of one, which by itself changed their energies by up to 0.06 eV, except that a state with a trapped or a widely spread carrier kept one, and takes that change from a state without it. The results include those changes, while the structures and the relaxation that follows a capture are the first cell's. Any other charge takes the change of the nearest one that was repeated. Counting from the valence-band top, the first cell alone gave (+2/−2) at 0.41 eV. A still larger cell might move (+2/+1) and the formation energy by up to as much again, either way.", "The level (0/−2) takes more than one electron at once (negative U), and there the charge −1 lies 0.13 eV higher. At a charge of 0 the electron has a wide orbital made of the band's own states, so that electron's energy is counted from the conduction-band bottom, and moves with it from r²SCAN to HSE06.", "At a charge of +2, it has 6 Te at 2.74 to 2.81 Å and 1 Sb at 2.78 Å. At a charge of +1, with one unpaired electron and 55% of the atoms' spin on one Ru, it has 6 Te at 2.74 to 2.82 Å and 1 Sb at 2.75 Å. At a charge of 0, with two unpaired electrons and 60% of the atoms' spin on one Ru, it has 1 Sb at 2.70 Å and 6 Te at 2.76 to 2.89 Å. At a charge of −2, it has 2 Sb at 2.47 to 2.68 Å, 3 Te at 2.63 to 2.75 Å and 1 Bi at 2.77 Å.", "These energies put the crystal 2 meV per atom above its competing phases of other formulas, which is within the functional's error, so it is taken as level with them, which narrows the chemical potentials' range or fixes them. From its element at 0 K, whatever else that would form, it costs 0.92 eV less.", "At a charge of −1 the defect can capture an electron from the conduction-band bottom, which frees 0.30 eV. The atoms then move, by 2.3 amu^½ Å in mass-weighted distance, and give 0.10 eV to phonons, so the emission peaks at 0.20 eV. Of that relaxation, 0.05 eV is the correction for the cell's size, mostly for the ions' polarisation beyond it. The motion and its forces are only those within the cell. They relax too little within the cell for the phonons' energy to be told from noise, but by a classical estimate the band is 0.17 eV wide at half its height at 300 K. As it came, that energy is 13 meV, for a Huang–Rhys factor of 7.8, which is only for information. The two states' parabolas cross 0.09 eV up, which is the classical barrier to capture without light. Any error in HSE06's gap passes into these energies. This capture is at the level (−1/−2), 0.30 eV above the valence-band top and 0.30 eV below the conduction-band bottom. That isn't among the levels above, since the state at a charge of −1 misses being stable by 0.13 eV where it comes nearest. In that state, with one unpaired electron and 49% of the atoms' spin on one Ru, it has 2 Sb at 2.49 to 2.70 Å, 3 Te at 2.61 to 2.76 Å and 1 Bi at 2.80 Å. This isn't the light of a transition within Ru's own d or f shells, which wasn't calculated. With so little relaxation the barrier can't be told from noise either. In our tests of an earlier version of this method in GaN, emission peaks were 0.15 to 0.9 eV too low, or 4 to 26% of its gap.", "Where Ru has a partly filled d or f shell, its levels are less sure, since r²SCAN misplaces such a shell. The spin isn't settled, since in the first supercell, with no unpaired electrons the charge of 0 lies only about 0.11 eV higher than with two. That near the conduction-band bottom, and at so high a charge, (0/−2) may not lie in the gap at all, given the error of the correction for the cell's size.", "At a charge of +4 and +3, where it isn't stable, the last carriers may be the band's own, which only so small a cell holds near the defect. The charge +1 is stable by only 0.05 eV, which is within this method's error, so it may not be stable at all.", "The chemical potentials rest on energies at 0 K in r²SCAN+rVV10, by our DFT code, of the elements, the host and any competing phases, each relaxed within its symmetry and searched for lower magnetic states in small cells. Those phases were picked from lists of known and predicted crystals by earlier calculations and learned potentials' estimates, so one may have been missed. Unmeasured cells that seem to be only the host with a little of the guest weren't counted."], "on HSE06": ["Our DFT code then relaxed the perfect cell and nine of the defect's structures in HSE06, on the same lattice but without dispersion forces. The perfect cell's atoms moved by up to 0.05 Å, which gained 0.05 eV, and the defect's structures were given the same moves beforehand. The valence-band top and the gap of 0.63 eV are HSE06's by our DFT code for the crystal's own cell, whose atoms were relaxed likewise, but on a k-mesh and with its symmetry kept. That widened the gap by 0.03 eV.", "A carrier that is widely spread in r²SCAN isn't shown to be localised in the hybrid. Such an electron's level is less sure, and for interstitial 3d metals in Si has come out too shallow.", "At each structure's end our DFT code searched for a lower electronic state, with the net spin free. The atoms were held in that search, so it can miss a state that is lower only once they have moved. For the states that count it found none more than 0.03 eV lower.", "With r²SCAN+rVV10, VASP also relaxed the states that are stable or nearly so in a larger supercell, of 100 atoms whose images lie 15.1 Å apart, and corrected them likewise. That changed their energies by +0.39 eV at +3, +0.22 eV at +2, +0.08 eV at +1, +0.02 eV at 0, +0.20 eV at −1 and +0.17 eV at −2. In that cell they and the perfect crystal were last relaxed with four k-points in place of one, which by itself changed their energies by up to 0.06 eV, except that a state with a trapped or a widely spread carrier kept one, and takes that change from a state without it. HSE06 wasn't run in that cell, and its energies at those charges are given the same changes. A still larger cell might move a level by up to as much again, either way. Any other charge takes the change of the nearest one that was repeated.", "As the Fermi level rises through the gap, the defect's charge goes from +2 to +1, then 0, then −2. (+2/+1) lies 0.40 eV above the valence-band top and 0.24 eV below the conduction-band bottom. (+1/0) lies 0.46 eV above the valence-band top and 0.18 eV below the conduction-band bottom. (0/−2) lies 0.50 eV above the valence-band top and 0.14 eV below the conduction-band bottom. It takes more than one electron at once (negative U), and there the charge −1 lies 0.16 eV higher.", "Counting from the valence-band top, the study from r²SCAN+rVV10's energies, in HSE06's gap of 0.60 eV on r²SCAN's structure, has (+2/+1) at 0.32 eV; (+1/0) at 0.41 eV; (0/−2) at 0.43 eV.", "At a charge of +2, it has 6 Te at 2.70 to 2.78 Å and 1 Sb at 2.79 Å. At a charge of +1, with one unpaired electron and 49% of the atoms' spin on one Ru, it has 1 Sb at 2.72 Å and 6 Te at 2.72 to 2.83 Å. At a charge of 0, with two unpaired electrons and 58% of the atoms' spin on one Ru, it has 1 Sb at 2.62 Å and 6 Te at 2.76 to 2.93 Å. At a charge of −2, it has 2 Sb at 2.46 to 2.64 Å, 3 Te at 2.62 to 2.74 Å and 1 Bi at 2.74 Å.", "The defect's own relaxation in HSE06 gained 0.08 eV at +4, 0.08 eV at +3, 0.07 eV at +2, 0.05 eV at +1, 0.06 eV at 0, 0.05 eV at −1 and 0.04 eV at −2.", "The following capture's numbers are only for information, and aren't settled, since one of its two states isn't counted as stable. At a charge of −2 the defect can capture a hole from the valence-band top, which frees 0.34 eV. The atoms then move, by 3.3 amu^½ Å in mass-weighted distance, and give 0.14 eV to phonons, so the emission peaks at 0.21 eV. Of that relaxation, 0.03 eV is the correction for the cell's size, mostly for the ions' polarisation beyond it. The motion and its forces are only those within the cell. By the forces that set off that motion, the phonons' mean energy is 12 meV, and so the Huang–Rhys factor is 11. That makes the band 0.10 eV wide at half its height in the cold, and 0.20 eV at 300 K. The two states' parabolas cross 0.08 eV up, which is the classical barrier to capture without light. Any error in HSE06's gap passes into these energies. This capture is at the level (−1/−2), 0.34 eV above the valence-band top and 0.29 eV below the conduction-band bottom. That isn't among the levels above, since the state at a charge of −1 misses being stable by 0.16 eV where it comes nearest. In that state, with one unpaired electron and 40% of the atoms' spin on one Ru, it has 2 Sb at 2.51 to 2.63 Å, 3 Te at 2.61 to 2.76 Å and 1 Bi at 2.77 Å.", "Where Ru has a partly filled d or f shell, its levels are less sure, since its starting structures and spins come from semilocal functionals, and a hybrid too can misplace such a shell. That near the conduction-band bottom, and at so high a charge, (0/−2) may not lie in the gap at all, given the error of the correction for the cell's size.", "The charge +1 is stable by only 0.03 eV, which is within this method's error, so it may not be stable at all."], "on DD-RSH-CAM": ["Our DFT code then relaxed the perfect cell and nine of the defect's structures in DD-RSH-CAM, on the same lattice but without dispersion forces. The perfect cell's atoms moved by up to 0.02 Å, which gained 0.00 eV, and the defect's structures were given the same moves beforehand. The valence-band top and the gap of 0.47 eV are DD-RSH-CAM's by our DFT code for the crystal's own cell, whose atoms were relaxed likewise, but on a k-mesh and with its symmetry kept. That widened the gap by 0.01 eV. DD-RSH-CAM's share of exact exchange falls from 100% at short range to 3% at long range, which is the inverse of the crystal's electronic permittivity, and is half way between at 0.4 Å.", "A carrier that is widely spread in r²SCAN isn't shown to be localised in the hybrid. Such an electron's level is less sure, and for interstitial 3d metals in Si has come out too shallow.", "At each structure's end our DFT code searched for a lower electronic state, with the net spin free. The atoms were held in that search, so it can miss a state that is lower only once they have moved. For the states that count it found none more than 0.03 eV lower.", "With r²SCAN+rVV10, VASP also relaxed the states that are stable or nearly so in a larger supercell, of 100 atoms whose images lie 15.1 Å apart, and corrected them likewise. That changed their energies by +0.39 eV at +3, +0.22 eV at +2, +0.08 eV at +1, +0.02 eV at 0, +0.20 eV at −1 and +0.17 eV at −2. In that cell they and the perfect crystal were last relaxed with four k-points in place of one, which by itself changed their energies by up to 0.06 eV, except that a state with a trapped or a widely spread carrier kept one, and takes that change from a state without it. DD-RSH-CAM wasn't run in that cell, and its energies at those charges are given the same changes. A still larger cell might move a level by up to as much again, either way. Any other charge takes the change of the nearest one that was repeated.", "As the Fermi level rises through the gap, the defect's charge goes from +2 to +1, then 0. (+2/+1) lies 0.21 eV above the valence-band top and 0.26 eV below the conduction-band bottom. (+1/0) lies 0.22 eV above the valence-band top and 0.25 eV below the conduction-band bottom. No negative state was found to be stable in the gap (though the crossing (0/−2) lies only 0.04 eV inside the conduction band).", "Counting from the valence-band top, the study from r²SCAN+rVV10's energies, in HSE06's gap of 0.6 eV, has (+2/+1) at 0.32 eV; (+1/0) at 0.41 eV; (0/−2) at 0.43 eV. That puts (+2/+1) 0.29 eV, (+1/0) 0.19 eV and (0/−2) 0.18 eV below HSE06's conduction-band bottom.", "At a charge of +2, it has 6 Te at 2.71 to 2.78 Å and 1 Sb at 2.81 Å. At a charge of +1, with one unpaired electron and 58% of the atoms' spin on one Ru, it has 6 Te at 2.72 to 2.83 Å and 1 Sb at 2.74 Å. At a charge of 0, with two unpaired electrons and 70% of the atoms' spin on one Ru, it has 1 Sb at 2.62 Å and 6 Te at 2.77 to 2.97 Å.", "At a charge of −2 it can rearrange, but the best such structure that was found misses being stable by 0.08 eV where it comes nearest: it has 2 Sb at 2.47 to 2.65 Å, 3 Te at 2.61 to 2.73 Å and 1 Bi at 2.75 Å.", "In DD-RSH-CAM some of the charge is in a band at a charge of +4 and +3, so those are left out.", "The defect's own relaxation in DD-RSH-CAM gained 0.03 eV at +2, 0.02 eV at +1, 0.06 eV at 0, 0.02 eV at −1 and 0.02 eV at −2.", "The following capture's numbers are only for information, and aren't settled, since a carrier has a wide orbital, which so small a cell confines. At a charge of +1 the defect can capture an electron from the conduction-band bottom, which frees 0.25 eV. The atoms then move, by 3.9 amu^½ Å in mass-weighted distance, and give 0.18 eV to phonons, so the emission peaks at 0.08 eV. Of that relaxation, 0.03 eV is the correction for the cell's size, mostly for the ions' polarisation beyond it. The motion and its forces are only those within the cell. By the forces that set off that motion, the phonons' mean energy is 11 meV, and so the Huang–Rhys factor is 16. That makes the band 0.10 eV wide at half its height in the cold, and 0.23 eV at 300 K. The two states' parabolas cross 0.01 eV up, which is the classical barrier to capture without light. Any error in DD-RSH-CAM's gap passes into these energies.", "Where Ru has a partly filled d or f shell, its levels are less sure, since its starting structures and spins come from semilocal functionals, and a hybrid too can misplace such a shell. That near the valence-band top, and at so high a charge, (+2/+1) may not lie in the gap at all, given the error of the correction for the cell's size.", "The charge +1 is stable by only 0.01 eV, which is within this method's error, so it may not be stable at all."]}, "run_times": ["HSE06 single point, with a search for lower states, in our DFT code, 2 runs (50 to 51 atoms): 285 to 563 s each on 8 vCPUs (AMD EPYC).", "HSE06 relaxation, with a search for lower states, in our DFT code, 10 runs (50 to 51 atoms): 371 to 3,388 s each on 8 vCPUs (AMD EPYC, Intel Xeon).", "HSE06 band edges of the host in our DFT code, 2 runs (10 atoms): 15 to 25 s each on 16 vCPUs (Intel Xeon).", "HSE06 relaxation of the host's own cell in our DFT code (10 atoms): 47 s on 8 vCPUs (AMD EPYC).", "DD-RSH-CAM single point, with a search for lower states, in our DFT code, 2 runs (50 to 51 atoms): 576 to 1,523 s each on 8 vCPUs (AMD EPYC, Intel Xeon).", "DD-RSH-CAM relaxation, with a search for lower states, in our DFT code, 10 runs (50 to 51 atoms): 493 to 4,135 s each on 8 vCPUs (AMD EPYC, Intel Xeon).", "DD-RSH-CAM band edges of the host in our DFT code, 2 runs (10 atoms): 16 to 29 s each on 16 vCPUs (Intel Xeon).", "DD-RSH-CAM relaxation of the host's own cell in our DFT code (10 atoms): 58 s on 8 vCPUs (AMD EPYC).", "HSE06 single point of a reference in our DFT code (2 atoms): 35 s on 8 vCPUs (AMD EPYC).", "r²SCAN+rVV10 single point, with a search for lower states, in our DFT code, 5 runs (50 to 51 atoms): 82 to 287 s each on 8 vCPUs (Intel Xeon).", "r²SCAN+rVV10 single point of a reference in our DFT code (2 atoms): 4 s on 8 vCPUs (AMD EPYC).", "G₀W₀ of the host in our DFT code (10 atoms): 36 s on 16 vCPUs (Intel Xeon).", "G₀W₀ of a doped supercell in our DFT code (51 atoms): 100 s on 16 vCPUs (Intel Xeon)."]}